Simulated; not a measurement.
{"material": "amorphous SiO₂/largely crystalline HfO₂ with an oxide layer of 75% Sc and 25% Ti", "family": "dipole layers between amorphous silica and largely crystalline hafnia", "design": {"dopant": "Ti", "codopant": "Sc", "share": 75}, "added_cations_1e14_per_cm2": {"Sc": 5.44, "Ti": 1.81}, "method": "Learned potentials made this structure. NEP89 quenched the two films, and PET-MAD relaxed them, and then, with every mass set to 25 u, melted the middle of the stack at 5000 K, held it at 3200 K for 4.5 ps, cooled it to 1400 K in 9 ps and then to 100 K, and relaxed it. r²SCAN at 500 eV (PAW, Γ point, dipole correction) then relaxed it for up to 12 steps, towards 0.12 eV/Å. Atoms tagged 0 stayed where the potentials put them, and those tagged 2 moved as one body. The undoped stacks' and crystalline oxides' values were calculated beforehand in the DFT code, with the same PAW files. A threshold shift is the vacuum step of a blank, which is the same stack with a layer of HfO₂, less this stack's.", "check_against_measurements": "This method missed its check: for six elements, differences between mean shifts were 0.32 V off, where 0.25 was allowed and predicting no change gives 0.44. That supports a large change's direction, and not its size. The other quantities are unchecked. Measured with Sc alone, in other stacks: −0.05 V for a whole film of its oxide, with fixed charge taken out (Adachi et al., ECS Transactions 11(4), 157, 2007). Measured with Ti alone, in other stacks: about +0.25 V for 1 nm of its oxide (Maeng et al., Applied Physics Letters 96, 082905, 2010).", "limits": "There is no silicon channel, gate metal or fixed charge, and the layer was put at the interface by hand. The potentials have no explicit long-range electrostatics. PET-MAD's energies favour large dipoles more than r²SCAN's do, so it probably exaggerates differences between layers. The slab's free faces can set its gap. The melt's height is fixed by an assumed volume for each oxide, which the added thickness mostly repeats.", "note": "This is one small glass. Its step scatters from glass to glass by 0.6 to 1.2 V, depending on the layer, so only the mean of many is a prediction. A state's shares are as the DFT code divides it among the atoms, and another division would give other shares.", "zero_of_the_shifts": "The blank only adds HfO₂ to HfO₂, which should shift nothing, yet its vacuum step lies 0.26 ± 0.05 V from that of the stack with no layer, for an unknown cause. So the zero of these shifts is unsure by about that much, and those from the blank were mostly more negative than the measured ones. This layer's mean shift is negative from the blank and positive from the stack with no layer, so the calculation doesn't show which way it moves a threshold.", "threshold_shift_of_all_cells_V": {"mean": -0.134, "standard_error": 0.06, "cells": 128, "mean_from_the_stack_with_no_layer": 0.131}, "r2SCAN": {"vacuum_step_hafnia_less_silica_eV": -0.639, "slab_gap_eV": 2.999, "highest_filled_state_shares": {"Si": 0.01, "O": 0.93, "Hf": 0.03, "Sc": 0.02, "Ti": 0.01}, "lowest_empty_state_shares": {"Si": 0.0, "O": 0.19, "Hf": 0.02, "Sc": 0.01, "Ti": 0.78}, "threshold_shift_V": -1.273, "largest_force_left_eV_per_angstrom": 0.077, "dopants": {"Sc": {"effective_coordination_number": 4.64, "oxygen_bond_angstrom": 2.064, "share_of_its_oxygens_on_Si": 0.59, "share_of_its_oxygens_on_Hf": 0.52}, "Ti": {"effective_coordination_number": 4.3, "oxygen_bond_angstrom": 1.898, "share_of_its_oxygens_on_Si": 0.4, "share_of_its_oxygens_on_Hf": 0.6}}, "Si_O_Si_bridges": 38, "oxygens_on_one_Si": 19, "O_O_bonds": 0}, "structure_from_the_learned_potentials": {"cell_angstrom": [10.5, 10.5, 29.0], "elements": "Si Si O O O O Si Si O Si Si Si O O Si O O O O O Si Si Si O Si Si O O Si Si O Si O O O O O Si Si O O O O O O O O O O O Si O Si O O O Si O O O Si O O O O O O O O Si Si O O O O O O O O Hf Hf O Hf Hf O O Hf O O Hf Hf O O O Hf O O O O O O O Hf O O Hf Hf Hf Hf O O Hf Hf O O O Hf Hf O O O O O O Hf O O Hf Hf O O O O Hf O O Hf O O O Hf O Hf O Sc O O O O O O Ti O O O Sc Sc O Sc Sc Sc Ti O O O", "tags": "010100010111011111010101011000001110111100011011101101011010000110011010122222112222222112211212121211111112222112212221112122121212211111221111111111111111111111111", "positions_angstrom": [[0.085, 1.847, 6.457], [1.08, 8.18, 9.515], [5.733, 1.923, 9.12], [1.567, 2.971, 11.683], [9.48, 2.924, 5.826], [9.494, 8.159, 6.397], [8.336, 3.964, 6.453], [9.058, 9.436, 14.978], [6.788, 7.422, 6.168], [3.17, 2.788, 11.665], [6.8, 1.386, 10.188], [0.955, 8.457, 12.439], [6.843, 3.628, 5.878], [7.997, 8.684, 10.428], [6.262, 8.681, 10.589], [8.37, 10.133, 16.278], [4.14, 9.536, 13.427], [8.84, 7.851, 15.021], [8.656, 5.58, 6.349], [7.821, 6.154, 13.434], [0.212, 9.227, 6.748], [10.488, 2.639, 11.641], [4.4, 2.756, 8.725], [10.134, 1.061, 11.622], [8.275, 7.118, 6.829], [8.718, 7.283, 9.926], [1.601, 8.736, 10.974], [4.267, 8.167, 5.386], [3.259, 9.254, 6.136], [3.869, 7.798, 8.504], [1.657, 8.867, 6.025], [5.261, 3.991, 6.14], [5.856, 4.372, 14.849], [8.158, 6.109, 10.837], [6.169, 7.611, 14.865], [4.216, 2.88, 5.514], [1.699, 7.786, 13.62], [3.877, 0.613, 13.509], [7.02, 6.146, 12.029], [3.676, 3.16, 10.126], [1.594, 2.156, 5.908], [10.28, 0.24, 6.261], [2.362, 7.375, 8.932], [5.047, 8.175, 9.616], [0.205, 9.473, 15.162], [8.092, 7.309, 8.45], [8.275, 1.471, 9.44], [3.563, 1.235, 12.01], [6.966, 2.031, 11.638], [3.715, 9.208, 7.707], [9.392, 2.664, 14.433], [8.151, 10.225, 13.844], [5.203, 6.975, 6.065], [6.153, 4.834, 11.942], [8.313, 3.641, 8.034], [10.406, 1.505, 14.941], [7.565, 6.863, 14.87], [0.012, 2.103, 8.059], [10.331, 7.216, 9.895], [4.516, 6.73, 7.505], [3.172, 1.799, 6.185], [5.078, 5.465, 5.44], [3.427, 1.845, 7.796], [9.763, 3.249, 12.966], [9.91, 3.377, 10.28], [3.462, 0.288, 5.629], [4.916, 3.97, 7.752], [5.3, 1.33, 14.016], [6.33, 10.319, 10.664], [9.313, 2.744, 8.927], [0.463, 4.454, 16.07], [0.502, 9.185, 8.367], [0.452, 2.518, 19.726], [4.303, 4.377, 21.801], [1.827, 2.622, 23.559], [4.636, 6.127, 23.613], [9.886, 2.62, 23.614], [1.827, 6.124, 23.56], [0.619, 0.645, 17.547], [9.294, 6.323, 17.94], [3.193, 9.624, 22.086], [7.076, 9.625, 23.558], [5.781, 7.873, 23.188], [0.529, 4.369, 23.188], [4.303, 0.875, 21.802], [1.775, 7.874, 21.6], [0.528, 7.87, 23.187], [0.346, 6.0, 19.315], [8.14, 7.987, 18.017], [0.532, 0.87, 23.189], [8.444, 9.623, 22.086], [2.756, 7.675, 17.982], [5.61, 6.106, 19.778], [9.556, 0.871, 21.801], [4.266, 2.754, 17.836], [7.026, 7.87, 21.6], [2.566, 0.926, 14.465], [1.827, 9.622, 23.559], [0.37, 9.706, 19.713], [7.077, 6.126, 23.56], [6.326, 2.211, 16.785], [2.919, 9.554, 19.806], [6.895, 4.424, 19.498], [7.764, 2.408, 14.526], [5.258, 9.99, 16.224], [1.417, 7.864, 19.48], [1.609, 4.271, 19.462], [3.192, 6.126, 22.086], [5.778, 0.873, 23.188], [4.635, 9.623, 23.613], [7.073, 2.622, 23.558], [4.032, 9.488, 17.883], [9.406, 9.695, 18.261], [9.886, 6.121, 23.611], [1.776, 4.373, 21.603], [3.323, 0.939, 17.999], [8.442, 2.62, 22.087], [8.443, 6.121, 22.086], [4.633, 2.626, 23.614], [8.129, 9.591, 19.968], [2.948, 2.619, 19.91], [0.144, 8.074, 17.771], [9.553, 4.369, 21.802], [8.182, 2.755, 20.038], [3.193, 2.625, 22.086], [7.025, 0.872, 21.602], [8.429, 0.998, 18.284], [5.778, 4.374, 23.189], [6.646, 0.735, 15.469], [7.023, 4.375, 21.603], [8.145, 6.179, 19.844], [1.776, 0.875, 21.601], [9.554, 7.872, 21.799], [6.719, 7.952, 19.446], [5.676, 4.643, 17.646], [5.718, 2.636, 19.395], [6.901, 0.996, 19.561], [3.108, 4.44, 18.106], [4.304, 7.875, 21.799], [9.886, 9.621, 23.613], [1.728, 0.866, 19.416], [0.61, 3.802, 17.574], [4.172, 6.164, 18.353], [5.684, 9.926, 19.181], [3.518, 4.502, 14.796], [3.91, 3.636, 12.85], [9.934, 8.833, 12.423], [3.816, 3.048, 16.002], [8.329, 4.325, 18.008], [1.576, 4.273, 14.973], [0.188, 6.03, 16.368], [6.865, 4.116, 16.246], [9.519, 3.819, 15.581], [5.299, 7.806, 17.92], [2.628, 9.377, 16.17], [8.701, 10.325, 11.906], [9.528, 2.652, 18.382], [6.208, 7.602, 11.809], [1.575, 7.624, 15.909], [6.074, 3.202, 13.05], [4.417, 8.374, 14.974], [1.285, 0.422, 15.688], [3.365, 6.594, 15.581], [2.862, 6.139, 19.989], [7.769, 5.85, 16.148]]}, "structure_after_r2SCAN": {"cell_angstrom": [10.5, 10.5, 29.0], "elements": "Si Si O O O O Si Si O Si Si Si O O Si O O O O O Si Si Si O Si Si O O Si Si O Si O O O O O Si Si O O O O O O O O O O O Si O Si O O O Si O O O Si O O O O O O O O Si Si O O O O O O O O Hf Hf O Hf Hf O O Hf O O Hf Hf O O O Hf O O O O O O O Hf O O Hf Hf Hf Hf O O Hf Hf O O O Hf Hf O O O O O O Hf O O Hf Hf O O O O Hf O O Hf O O O Hf O Hf O Sc O O O O O O Ti O O O Sc Sc O Sc Sc Sc Ti O O O", "tags": "010100010111011111010101011000001110111100011011101101011010000110011010122222112222222112211212121211111112222112212221112122121212211111221111111111111111111111111", "positions_angstrom": [[0.085, 1.847, 6.457], [1.104, 8.204, 9.517], [5.733, 1.923, 9.12], [1.507, 3.431, 11.618], [9.48, 2.924, 5.826], [9.494, 8.159, 6.397], [8.336, 3.964, 6.453], [8.925, 9.95, 14.678], [6.788, 7.422, 6.168], [3.081, 3.103, 11.577], [6.754, 1.521, 10.259], [0.971, 8.667, 12.378], [6.843, 3.628, 5.878], [7.994, 8.837, 10.282], [6.278, 8.85, 10.527], [8.154, 10.639, 15.937], [3.878, 9.924, 13.468], [8.71, 8.356, 14.765], [8.656, 5.58, 6.349], [7.68, 6.417, 13.417], [0.212, 9.227, 6.748], [10.48, 2.926, 11.56], [4.4, 2.756, 8.725], [10.339, 1.324, 11.533], [8.275, 7.118, 6.829], [8.73, 7.398, 9.91], [1.69, 8.8, 10.933], [4.267, 8.167, 5.386], [3.259, 9.254, 6.136], [3.869, 7.798, 8.504], [1.657, 8.867, 6.025], [5.261, 3.991, 6.14], [5.62, 4.89, 14.647], [8.174, 6.285, 10.884], [6.069, 8.198, 14.601], [4.216, 2.88, 5.514], [1.613, 8.067, 13.653], [3.693, 1.008, 13.458], [6.96, 6.38, 11.975], [3.65, 3.317, 10.042], [1.594, 2.156, 5.908], [10.28, 0.24, 6.261], [2.362, 7.375, 8.932], [5.077, 8.272, 9.566], [0.06, 9.989, 14.933], [8.092, 7.309, 8.45], [8.3, 1.498, 9.586], [3.411, 1.547, 11.931], [6.819, 2.351, 11.589], [3.715, 9.208, 7.707], [9.169, 3.146, 14.264], [8.225, 10.685, 13.424], [5.203, 6.975, 6.065], [6.046, 5.122, 11.794], [8.313, 3.641, 8.034], [10.184, 2.04, 14.85], [7.422, 7.383, 14.683], [0.012, 2.103, 8.059], [10.341, 7.277, 9.902], [4.516, 6.73, 7.505], [3.172, 1.799, 6.185], [5.078, 5.465, 5.44], [3.427, 1.845, 7.796], [9.569, 3.547, 12.752], [9.895, 3.559, 10.162], [3.462, 0.288, 5.629], [4.916, 3.97, 7.752], [5.122, 1.732, 13.921], [6.339, 10.469, 10.719], [9.313, 2.744, 8.927], [0.222, 5.058, 15.808], [0.502, 9.185, 8.367], [0.096, 3.149, 19.477], [3.946, 5.022, 21.515], [1.47, 3.267, 23.273], [4.279, 6.772, 23.327], [9.529, 3.264, 23.328], [1.47, 6.769, 23.274], [0.265, 1.226, 17.36], [8.936, 6.948, 17.67], [2.836, 10.269, 21.8], [6.719, 10.27, 23.272], [5.424, 8.518, 22.902], [0.172, 5.014, 22.903], [3.946, 1.52, 21.516], [1.419, 8.519, 21.314], [0.172, 8.515, 22.901], [-0.003, 6.607, 19.048], [7.785, 8.626, 17.756], [0.175, 1.515, 22.903], [8.087, 10.268, 21.8], [2.369, 8.325, 17.765], [5.283, 6.753, 19.396], [9.199, 1.516, 21.515], [3.912, 3.367, 17.65], [6.669, 8.515, 21.314], [2.369, 1.469, 14.325], [1.47, 10.267, 23.273], [0.012, 10.3, 19.482], [6.72, 6.77, 23.274], [5.988, 2.805, 16.666], [2.569, 10.205, 19.575], [6.541, 5.063, 19.231], [7.547, 2.886, 14.423], [5.009, 10.6, 16.125], [1.038, 8.448, 19.247], [1.271, 4.909, 19.186], [2.835, 6.771, 21.8], [5.422, 1.518, 22.902], [4.278, 10.268, 23.327], [6.717, 3.267, 23.272], [3.66, 10.139, 17.743], [9.079, 10.318, 18.008], [9.53, 6.766, 23.325], [1.419, 5.018, 21.317], [2.937, 1.568, 17.738], [8.086, 3.265, 21.801], [8.086, 6.766, 21.8], [4.276, 3.271, 23.328], [7.786, 10.265, 19.683], [2.601, 3.249, 19.628], [-0.212, 8.685, 17.503], [9.196, 5.014, 21.516], [7.843, 3.338, 19.746], [2.836, 3.27, 21.8], [6.669, 1.517, 21.316], [8.037, 1.606, 17.899], [5.421, 5.019, 22.904], [6.416, 1.295, 15.447], [6.666, 5.02, 21.317], [7.813, 6.799, 19.558], [1.419, 1.52, 21.315], [9.197, 8.517, 21.513], [6.35, 8.586, 19.156], [5.354, 5.224, 17.376], [5.357, 3.282, 19.194], [6.564, 1.645, 19.276], [2.772, 5.043, 17.834], [3.948, 8.52, 21.513], [9.529, 10.266, 23.327], [1.349, 1.501, 19.173], [0.319, 4.367, 17.3], [3.792, 6.799, 17.927], [5.328, 10.546, 18.99], [3.338, 5.004, 14.606], [3.808, 3.995, 12.72], [9.965, 9.026, 12.198], [3.534, 3.552, 15.777], [8.007, 4.886, 17.757], [1.374, 4.936, 14.741], [-0.069, 6.615, 16.171], [6.579, 4.675, 16.081], [9.301, 4.432, 15.257], [4.933, 8.475, 17.596], [2.364, 9.972, 16.008], [8.866, 10.576, 11.583], [9.208, 3.236, 18.097], [6.211, 7.843, 11.779], [1.286, 8.222, 15.801], [5.911, 3.549, 12.944], [4.325, 8.839, 15.038], [1.091, 0.968, 15.529], [3.315, 7.049, 15.724], [2.511, 6.763, 19.688], [7.508, 6.453, 16.023]]}, "run_times": ["melt and quench of 2 cells with the learned potential PET-MAD, 64 runs (165 atoms): 2,443 to 5,454 s each on 4 vCPUs (AMD EPYC, Intel Xeon).", "r²SCAN relaxation, 128 runs (165 atoms): 82 to 1,142 s each on 16 vCPUs (AMD EPYC, Intel Xeon).", "HSE06 single point, 4 runs (165 atoms): 401 to 666 s each on 16 vCPUs (AMD EPYC)."]}